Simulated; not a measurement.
{"formula": "CsUSe3", "space_group": "Pm-3m", "property": "magnetic ground state among collinear orders", "method": {"name": "r²SCAN+rVV10", "program": "dft", "known_error": "On compounds of Ce, Yb and the actinides in our tests, it told rightly whether a magnet has a net moment or is an antiferromagnet in 29 of 41, and gave moments to 30 of 43 that have no magnetic order. Its competing phases and elements may have used any of our builds. Put on one zero, their energies agreed within 0.13 meV per atom in nine of ten, but about one magnetic run in fifty ended in another state."}, "notes": ["The moments are spins alone, and a site's is that within a sphere whose radius is about 0.4 of its atom's shortest bond.", "The values with spin–orbit coupling rest on a further run, with no atom moved and the spins started along c. All the others leave it out. A small change in an actinide's spin doesn't show that the coupling matters little.", "A partly filled 5f shell has several states in r²SCAN, and a calculation can end in one that is up to 0.1 eV per atom above the lowest, with another gap and another ranking of the magnetic orders.", "The moments on uranium are the spins alone, without the orbital moment, which opposes the spin and is usually as large or larger. The real moments on uranium, and their order, may be quite different, or they may vanish.", "r²SCAN puts the filled 5f levels of uranium too high and the empty ones too low, so the real gap may be much wider than r²SCAN's.", "The ground state's two gaps alone don't show whether spin–orbit coupling has inverted the bands.", "With spin–orbit coupling a gap in r²SCAN+rVV10 is usually too narrow, unless the bands are inverted, so it needn't be nearer the real one than the gap without."], "caution": "Some of these results are doubtful; see the notes after them.", "structure": {"cell": {"a": 5.453}, "sites": [["Cs", "1a", 0, 0, 0], ["U", "1b", 0.5, 0.5, 0.5], ["Se", "3c", 0, 0.5, 0.5]], "relaxed_in": "r²SCAN+rVV10", "starting_structure": "a calculated one from the Alexandria database"}, "values": {"magnetic_order": "antiferromagnetic", "kind_of_order_is_decided_in_this_method": true, "net_moment_μB_per_formula_unit": 0.0, "site_moments_μB": {"U": [1.33, -1.33]}, "with_spin_orbit": {"sizes_of_spin_moments_μB": {"U": 1.21}}, "without_it_on_the_same_k_points": {"sizes_of_spin_moments_μB": {"U": 1.34}}}, "ground_state": {"method": "r²SCAN+rVV10", "program": "dft", "energy_above_hull_meV_per_atom": 0}, "notes_on_the_results": {"notes": ["By their coarse meshes of k-points, the list's energies can be several meV off.", "Spins are opposed in all of the U–U pairs at 5.45 Å and in none at 7.71 Å. The spins form alternating (111) layers, 3.1 Å apart. The pairs that Se bridges at over 140° are U–Se–U at 5.45 Å (180°), all opposed.", "This is the lowest state found from nine collinear starts. The list's distances and energies, per U, are from rougher runs with fewer k-points, on the structure relaxed from parallel spins. With the two compared states relaxed and with the full k-points, this state lies 290 meV per U below parallel spins. The list leaves out the state without moments, which lies at +416. In the list, the state at 0 is a metal.", "Parallel spins stay a metal, where this order has a gap. They may have missed a filling of the orbitals that would give them one too, so the difference between the two may not be a coupling of the spins."]}}